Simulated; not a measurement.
{"formula": "Sr2MgUO6", "space_group": "P2_1/c", "property": "effective masses", "method": {"name": "r²SCAN without spin–orbit coupling or phonons, as the bare bands' conductivity masses, averaged over each edge's carriers at 300 K", "program": "The DFT code and BoltzTraP2 26.3.1"}, "notes": ["A carrier's mass is the harmonic mean over directions.", "The distance to the next band is the least at one k-point, among the states within 0.1 eV of the edge.", "A density-of-states mass gives the effective density of states at 300 K, and can lie under the conductivity mass where a band isn't parabolic.", "Values are capped at 50 mₑ. A heavier mass is only rough, and the interpolation's noise can make it far too light.", "In reality an actinide's 5f bands are much changed by spin–orbit coupling and by correlation, which are left out, so the figures for any edge that is made of them are only a rough guide.", "Coordinates of k are in the reciprocal axes of the conventional cell.", "The remaining notes are on the crystal's structure and ground state.", "Where empty 5f levels set the gap, that in r²SCAN can be far narrower than a hybrid functional's, and we haven't tested it against measurement.", "With spin–orbit coupling a gap in r²SCAN is usually too narrow, so it needn't be nearer the real one than the gap without."], "caution": "Some of these results are doubtful; see the notes after them.", "structure": {"cell": {"a": 5.789, "b": 5.823, "c": 10.009, "beta": 125.16}, "sites": [["Sr", "4e", 0.2412, 0.0332, 0.7487], ["Mg", "2a", 0, 0, 0], ["U", "2d", 0.5, 0, 0.5], ["O", "4e", 0.1779, 0.2122, 0.462], ["O", "4e", 0.2468, 0.7167, 0.4592], ["O", "4e", 0.3268, 0.0186, 0.2518]], "relaxed_in": "r²SCAN", "starting_structure": "a calculated one from the Materials Project"}, "values": {"electron_mass_mₑ": "over 50", "electron_masses_by_direction_mₑ": {"at 8° from c": "over 50", "along b": "over 50", "at 8° from the normal to the bc plane": "over 50"}, "electron_density_of_states_mass_mₑ": 43, "effective_density_of_conduction_states_at_300_K_per_cm3": 7.2e+21, "conduction_bottom_at": "zone-boundary point k = (0.5, 0, 0)", "distance_to_the_next_conduction_band_eV": 0.0, "hole_mass_mₑ": 5.9, "hole_masses_by_direction_mₑ": {"at 6° from c": 4.2, "along b": 5.0, "at 6° from the normal to the bc plane": 14}, "hole_density_of_states_mass_mₑ": 12, "effective_density_of_valence_states_at_300_K_per_cm3": 9.9e+20, "valence_top_at": "zone-boundary point k = (0.5, 0, 0)", "distance_to_the_next_valence_band_eV": 0.0}, "ground_state": {"method": "r²SCAN", "program": "dft", "energy_above_hull_meV_per_atom": 9, "magnetic_order": "none"}, "notes_on_the_results": {"notes": ["Electrons, whose edge lies at the zone-boundary point k = (0.5, 0, 0): 180 mₑ at 8° from c, 470 along b and 1100 at 8° from the normal to the bc plane, with a harmonic mean of 350. Their density-of-states mass, with all bands and valleys, is 43.3 mₑ. At the edge's own wavevector, the next band lies 0.02 eV higher. Among the states within 0.1 eV of the edge, that vertical distance falls to zero.", "The interpolation failed our checks on a uniform k-mesh of 200 points, so these masses are from one of 490, with any finer points near the band edges."], "on_the_method": {"known_error": "We have no test on bands as narrow as its electrons' and holes', whose masses depend strongly on the functional, and whose real carriers often hop as small polarons."}}, "run_times": {"this_property": ["r²SCAN single point with band energies, 12 runs (20 atoms, 36 k-points): from 10 s (bands at 63 k-points) to 69 s (bands at 769 k-points) on 16 vCPUs (AMD EPYC), summing to 6.5 min.", "BoltzTraP2, band interpolation and Boltzmann transport (20 atoms, 8 bands, 631 irreducible k-points): 35 s on 4 vCPUs (AMD EPYC).", "BoltzTraP2, band interpolation and Boltzmann transport (20 atoms, 8 bands, 2,067 irreducible k-points): 2.0 min on 32 vCPUs (AMD EPYC).", "Together these used 2.8 vCPU-hours."]}}